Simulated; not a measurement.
{"formula": "Fr2KCrF6", "space_group": "Fm-3m", "property": "orbital make-up of the electronic states", "method": {"name": "r²SCAN+U (U = 1 eV on Cr), with Löwdin's projections of the states", "program": "our DFT code", "known_error": "In our tests on eleven compounds of Cr to Ni, VASP's U, which acts on other orbitals than our DFT code's, gave the d states 1 to 9 points more of the valence edge, in one made the lowest empty state another band's, and moved the d states' centre up by up to 0.4 eV and the anion's p down by up to 0.6 in the five where those were compared, while another choice of orbitals often changes a share by 10 to 60% of itself."}, "notes": ["Our DFT code projects the states on free atoms' orbitals, made orthogonal by Löwdin's method, and our own script averages over energy, so counts and shares are approximate.", "A shell's centre is the mean energy of the middle 80% of its filled states, over all its element's atoms, and its marks are the means around their 10% and 90% points. Its count includes its share of the bonds, so a formally empty shell has one too.", "What a shell has below the lowest energy that is counted, as in the 2s bands of N, O and F, is left out, so its count can be short.", "Energies are from the valence-band top, and states are counted down to −12 eV, or −17 for K 3p. A shell may have gaps between its marks, so its centre is a mean and needn't be a level. Weight in a distant band can pull a mark far out, and the centre too.", "The U lowers the filled states of the shell that it acts on and raises the empty ones, so these figures depend on its size.", "The shares of the highest filled and the lowest empty state are means over any states that are degenerate with them. Those within 0.3 eV can differ, since a flatter band nearby can outweigh that state.", "The rest of the states lies in shells that aren't named, such as most elements' outer s, or in no orbital, as between the atoms. Most metals' empty p shells aren't projected on, so their neighbours' counts and shares take in part of that weight.", "The values leave out spin–orbit coupling.", "The remaining notes are on the crystal's structure and ground state.", "Nearly all the compounds of Fr from which the hull is built are copies of like elements' compounds, so a missing competing phase is likelier than usual.", "In our tests on five chlorides and bromides, the gap in r²SCAN with a U was up to 1.5 eV too narrow. We have tested no fluoride, whose gap may be several eV too narrow.", "r²SCAN+U can choose the wrong magnetic order, or give one to a crystal that really has none."], "caution": "The crystal's structure or ground state is in some doubt; see the notes after the results.", "structure": {"cell": {"a": 9.098}, "sites": [["Fr", "8c", 0.25, 0.25, 0.25], ["K", "4a", 0, 0, 0], ["Cr", "4b", 0.5, 0.5, 0.5], ["F", "24e", 0.2881, 0, 0]], "relaxed_in": "r²SCAN+U (U = 1 eV on Cr)", "starting_structure": "a guess, made by putting other elements into another crystal's structure, with its cell estimated from like compounds, by learned potentials and a fit to DFT's volumes"}, "values": {"filled_shells": {"K 3p": {"electrons_per_atom": 6.0, "centre_eV": -11.86, "lower_mark_eV": -11.9, "upper_mark_eV": -11.8}, "Cr 3d": {"electrons_per_atom": 3.9, "centre_eV": -1.88, "lower_mark_eV": -4.7, "upper_mark_eV": 0.0}, "F 2p": {"electrons_per_atom": 5.7, "centre_eV": -3.21, "lower_mark_eV": -4.7, "upper_mark_eV": -2.3}}, "shares_within_0.3_eV_of_the_valence_band_top_percent": {"Cr 3d": 68, "F 2p": 28, "the rest": 4}, "shares_within_0.3_eV_of_the_conduction_band_bottom_percent": {"Cr 3d": 74, "F 2p": 19, "the rest": 7}, "shares_of_the_highest_filled_state_percent": {"Cr 3d": 65, "F 2p": 31, "the rest": 4}, "shares_of_the_lowest_empty_state_percent": {"Cr 3d": 73, "F 2p": 16, "the rest": 10}, "other_spins_edge_below_the_valence_band_top_eV": 2.21, "other_spins_edge_above_the_conduction_band_bottom_eV": 0.86, "top_and_bottom_have_opposite_spins": false}, "ground_state": {"method": "r²SCAN+U", "program": "our DFT code", "energy_above_hull_meV_per_atom": 0, "magnetic_order": "ferromagnetic", "kind_of_order_is_decided_in_this_method": false}, "notes_on_the_results": {"notes": ["The highest energy at which K 3p holds most of the states is −11.79 eV, and the next band begins 5.45 eV above that.", "The remaining notes are on the crystal's structure and ground state.", "The magnetic order is undecided, since the lowest states are too close to rank with confidence."]}, "run_times": {"this_property": ["Our DFT code, r²SCAN+U single point with density of states (10 atoms, 5×5×5 k-mesh, 11×11×11 k-mesh for the density of states, spin-polarised): 25 s on 16 vCPUs (Intel Xeon)."]}}